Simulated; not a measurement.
{"defect": "Ga in place of Al", "place": "4.9 Å into the amorphous Al₂SiO₅ from interface 2, the N face, (000-1), of GaN under Al₂SiO₅", "stack": "Al₂SiO₅ on GaN(0001)", "series": ["Ga on the Al site of amorphous Al₂SiO₅ in a stack of Al₂SiO₅ on GaN(0001), by its depth at interface 2, the N face, (000-1), of GaN under Al₂SiO₅"], "model": "The clean cell has 275 atoms and is 11.5 × 11.5 Å in the plane. It repeats 13 Å of GaN and 11 Å of amorphous Al₂SiO₅, with no vacuum. The cell is a periodic stack of 13 Å of GaN(0001), at its own r²SCAN lattice in the plane, and 11 Å of amorphous Al₂SiO₅, of about 2.8 g/cm³. The channel's two faces have 14 Ga–O, 7 N–Al, 5 N–Si, 3 N–H and 1 Ga–H bonds. The film has just enough oxygen to close every shell. The learned potentials NEP89 and PET-MAD melted the film and cooled it over about 110 ps, with restraints that kept the faces' chosen bonds, the layers and a small dipole, and kept it from crystallising. It was chosen from several such quenches for a clean gap and a weak field in the channel, in r²SCAN. r²SCAN made and undid 12 defects in it, to let it settle, and relaxed its atoms and its period. A real interface has many local structures, and this is only one model.", "method": "Plane-wave PAW DFT in our DFT code, with waves that fade out about a cutoff of 510 eV and end at 561, the one k-point (¼, ¼, ¼) and 0.01 eV of Gaussian smearing. The meta-GGA r²SCAN and the screened hybrid HSE06 each relaxed all the atoms, at a fixed lattice. The learned potential PET-MAD, which knows no charge, relaxed 50 starts near this site and proposed 16 forms. Rough neutral single points, and then the relaxed states' orbitals, suggested which charges could be stable with the Fermi level between about -0.9 and 4.8 eV on HSE06's scale below. No charge past ±4 was tried, nor past ±2 in a cell that differs from the clean one only by an O atom or an added H. r²SCAN relaxed the likeliest forms, and some that were built by rule, with the charge 0, −1 or −2. In each charge that it held, it also relaxed any new form among the lowest two that another learned potential found from those forms and 32 or more distortions. That search had two rounds, whose starts and forms are counted together, repeats included. The second had more and other distortions, and handed up to twice as many forms to r²SCAN. HSE06 relaxed the lowest of them and further starts, with the charge 0, −1 or −2. Each charge's lowest state was then solved again, in every functional, with a free spin and a search for lower electronic states. A charge counts only if it stays at the defect. Its periodic images are removed by this study's own solution of Komsa and Pasquarello's model, with a Gaussian charge and a fitted dipole between layers of calculated permittivity, lined up at the far atoms. As a check, HSE06 relaxed each state again in a cell of twice the area, without that search. A layer's band edges are calculated apart, in the same functional on a k-mesh, and lined up by the potential at its inner atoms. They are the bulk material's, and lack a thin layer's confinement, though a monolayer's are those of the lone sheet. A crystal's have r²SCAN's shift from spin–orbit coupling, which nothing else has, and a glass's lie in the tails of its bands. No energy has vibrations or temperature.", "known_errors": "Against 10 measured levels of dangling bonds at Si and SiC under SiO₂, HSE06 was 0.58 eV off on average (28% of the gap). That failed our check, as it did no better between like cases than predicting no change. On Si its +1/0 levels were on average 0.31 eV too low (28%), and its 0/−1 levels 0.13 eV too high (12%). On SiC those of a C adatom over a second-layer C, which may not be the measured centre, were 2.01 eV too high (62%). On the hollow site, which was tried afterwards, its +1/0 level was 0.43 eV too low (13%), and its 0/−1 level 0.92 eV too high (28%). Against 46 measured levels of main-group defects in bulk crystals, placed in the middle of such stacks' channels, HSE06 gave a value for 43, and was 0.13 eV off on average (7% of the gap). That missed our marks, but beat predicting no change between like cases. Against 24 measured levels of transition metals placed likewise, HSE06 was 0.18 eV off on average (13% of the gap). That passed our check. Against 9 measured levels in insulators, which are less surely assigned, HSE06 gave a value for 7, and was 0.54 eV off on average (8% of the insulator's calculated gap), mostly too low. That missed our marks, but beat predicting no change between like cases. Against 36 measured valence offsets at insulators, HSE06 was 0.73 eV off on average (36% of their size), mostly too low. That missed our marks, but beat predicting no change between like cases. HSE06's isotropic hyperfine couplings were a median of 22% from 9 measured ones. That missed our marks, but beat predicting no change between like cases. A 4×4 k-mesh moved r²SCAN's formation energies of seven defects by up to 0.03 eV (about 1%) in a stack on Si that is 12 Å wide, and a Si vacancy's by 0.18 eV (about 5%) in one of 11 Å. The search for forms had one round unless the method says two, and it can miss a lower one, above all in a glass. After one round, a harder search put some charge over 0.1 eV lower in r²SCAN in 18 of 70 random defects, by 0.55 eV on average (19% of those formation energies) and up to 1.3. After two, a third round did so in 8 of 50 others, by 0.47 eV on average (23% of those formation energies) and up to 1.0. A state with fewer than two unpaired electrons had our DFT code's light search for lower electronic states, and its standard one lowered none of 180 such states. In 139 defects, VASP's r²SCAN levels on the same structures differed by 0.02 eV on average (0.8% of the first layer's HSE06 gap).", "notes": ["In HSE06 these atoms have left their sites in the clean stack, by up to 1.8 Å: in charge −2, Ga276. The energies and levels of such a charge include that rearrangement.", "The defect may have further levels in its own layer's wider gap, since a charge whose orbital lies in the bands of GaN can't be kept on it here.", "In charge −2 it lies 3.8 Å into the amorphous Al₂SiO₅ from interface 2, the N face, (000-1), of GaN under Al₂SiO₅.", "At a level outside the gap of GaN, one of the two charges would in time give its carrier to those bands. It stays at the defect here, since this thin cell's gap is wider or its own atoms hold it."], "conventions": "Edges, levels and orbitals count from each functional's own valence edge of GaN, where that layer comes nearest to the defect. A formation energy has the Fermi level there, and exchanges atoms with α-Ga and fcc Al. A solid element has its r²SCAN structure, a dense k-mesh, and no spin unless it's Cr, Mn, Fe, Co or Ni. A hybrid's energy for a metal is a doubtful zero, as the program often warned there of an unstable state, and its search lowered Co and Ni by 0.1 to 0.3 eV an atom. Atoms keep their numbers in the clean stack. The near atoms' places count from the defect's centre, with z across the layers. Each is at its periodic image nearest that, so a bond may cross the cell's edge. An IAO charge is an atom's charge in our DFT code's intrinsic atomic orbitals. A distortion includes any shift of whole layers against each other, which so small a cell can exaggerate.", "the_site_in_the_clean_stack_in_HSE06": {"atoms": [{"atom": "Al261", "bonds_angstrom": ["O 1.721", "O 1.734", "O 1.815", "O 1.905"], "bond_angles_degrees": [85.9, 99.0, 110.5, 112.3, 118.7, 125.5], "iao_charge": 1.35}]}, "band_edges_eV": {"HSE06": {"GaN": {"valence": 0.0, "conduction": 3.21}, "amorphous Al₂SiO₅": {"valence": -0.87, "conduction": 4.84}}, "HISS": {"GaN": {"valence": 0.0, "conduction": 4.06}, "amorphous Al₂SiO₅": {"valence": -1.13, "conduction": 5.63}}, "TASK": {"GaN": {"valence": 0.0, "conduction": 3.11}, "amorphous Al₂SiO₅": {"valence": -0.69, "conduction": 5.82}}, "r²SCAN": {"GaN": {"valence": 0.0, "conduction": 2.36}, "amorphous Al₂SiO₅": {"valence": -0.63, "conduction": 3.98}}, "G₀W₀ from HSE06, in the bulk crystal, on HSE06's scale, with no like correction to the defect's levels": {"known_error": "G₀W₀'s edges aren't shown to be better than the hybrids'. It has no vertex terms or vibrations, its gap of Si is 1.41 eV, or 26% over the 1.12 measured at room temperature, and a start from r²SCAN made seven crystals' gaps 6 to 15% narrower.", "GaN": {"valence": -0.8, "conduction": 3.11}}}, "lowest held charges as the Fermi level rises through the gap of GaN": {"HSE06": ["0"], "HISS": ["0", "−2"], "TASK": ["0"], "r²SCAN": ["0"]}, "charge_transition_levels": [{"charges": "0/−1", "eV": {"HSE06": 3.88, "HISS": 4.45, "TASK": 3.48, "r²SCAN": 3.19}, "against GaN": {"over the conduction edge": ["HSE06", "HISS", "TASK", "r²SCAN"]}, "in_HSE06": {"both_charges_can_be_the_lowest": false, "mass_weighted_distortion_angstrom_root_u": 10.4, "note": "The two charges differ in their bonds, so the distortion and any relaxation energy include that rebonding, which may have a barrier.", "from the edges of GaN, eV": {"over_valence": 3.88, "under_conduction": -0.67}, "from the edges of amorphous Al₂SiO₅, eV": {"over_valence": 4.76, "under_conduction": 0.96}, "at the fixed atoms of charge −1": {"vertical_level_eV": 1.05, "relaxation_energy_eV": 2.83}, "eV in a cell of twice the area": 3.9}}, {"charges": "0/−2", "eV": {"HSE06": 3.46, "HISS": 3.96, "TASK": 3.24, "r²SCAN": 2.85}, "against GaN": {"over the conduction edge": ["HSE06", "TASK", "r²SCAN"], "in the gap": ["HISS"]}, "in_HSE06": {"both_charges_can_be_the_lowest": true, "mass_weighted_distortion_angstrom_root_u": 15.7, "note": "The two charges differ in their bonds, so the distortion and any relaxation energy include that rebonding, which may have a barrier.", "from the edges of GaN, eV": {"over_valence": 3.46, "under_conduction": -0.25}, "from the edges of amorphous Al₂SiO₅, eV": {"over_valence": 4.34, "under_conduction": 1.38}, "eV in a cell of twice the area": 3.49}}, {"charges": "−1/−2", "eV": {"HSE06": 3.04, "HISS": 3.47, "TASK": 3.0, "r²SCAN": 2.51}, "against GaN": {"in the gap": ["HSE06", "HISS", "TASK"], "over the conduction edge": ["r²SCAN"]}, "in_HSE06": {"both_charges_can_be_the_lowest": false, "mass_weighted_distortion_angstrom_root_u": 5.8, "from the edges of GaN, eV": {"over_valence": 3.04, "under_conduction": 0.17}, "from the edges of amorphous Al₂SiO₅, eV": {"over_valence": 3.92, "under_conduction": 1.8}, "at the fixed atoms of charge −1": {"vertical_level_eV": 4.17}, "at the fixed atoms of charge −2": {"vertical_level_eV": 1.53, "relaxation_energy_eV": 1.51}, "eV in a cell of twice the area": 3.09}}], "U = E(q+1) + E(q−1) − 2E(q), in eV, by q": {"−1": {"HSE06": -0.84, "HISS": -0.98, "TASK": -0.47, "r²SCAN": -0.69}}, "charge_states": [{"charge": "0", "formation_energy_eV": {"HSE06": 2.7, "HISS": 2.89, "r²SCAN": 2.77}, "in_HSE06": {"net_spin_moment_mu_B": 0, "atoms": [{"atom": "Ga276", "bonds_angstrom": {"O219": 1.78, "O256": 1.81, "O211": 1.906, "O250": 2.015}, "bond_angles_degrees": [81.8, 97.3, 108.1, 112.7, 123.0, 125.9], "iao_charge": 1.17}], "new_bonds_angstrom": {"O211–Ga276": 1.91, "O219–Ga276": 1.78, "O250–Ga276": 2.01, "O256–Ga276": 1.81}, "largest_move_of_a_host_atom_angstrom": {"within 5 Å": 0.13, "beyond": 0.03}, "included_correction_for_periodic_images_eV": 0.0, "near_atoms_angstrom": {"Ga276": [0.0, 0.0, 0.0], "O219": [1.57, 0.24, -0.81], "O256": [-0.45, 0.84, 1.54], "O211": [-1.71, 0.08, -0.83], "O250": [-0.49, -1.94, 0.18], "Al232": [0.75, -2.48, -1.12], "Si169": [-2.03, 0.79, 1.98], "O182": [0.47, -1.58, -2.5], "Si215": [-2.02, 1.47, -1.66], "Al174": [-2.28, -1.91, -0.68], "O218": [1.18, 2.88, -0.28], "O193": [-0.58, 1.94, -2.42], "Al178": [2.55, 1.8, -0.74], "O251": [-2.61, -0.75, 1.76], "O263": [2.38, -2.3, -0.39], "Al222": [3.32, -0.87, -0.96], "O260": [-2.08, 2.82, -0.73]}}, "change of HSE06's formation energy in a cell of twice the area, eV": 0.0, "higher_forms_without_the_electronic_search": {"HSE06": [{"eV_higher": 0.03, "net_spin_moment_mu_B": 0, "new_bonds_angstrom": {"Si169–O239": 1.72, "O191–Si205": 1.92, "O196–Al243": 2.12, "O211–Ga276": 1.87, "O219–Ga276": 1.8, "Al231–O256": 2.16, "O250–Ga276": 1.98, "O251–Al253": 1.86, "O256–Ga276": 1.84}, "broken_bonds_angstrom": {"Si169–O251": 3.5, "O239–Si269": 3.07}}], "r²SCAN": [{"eV_higher": 0.2, "net_spin_moment_mu_B": 0, "new_bonds_angstrom": {"O198–Al246": 2.02, "O211–Ga276": 1.84, "O218–Ga276": 2.04, "O219–Ga276": 1.79, "Al231–O256": 2.07, "O256–Ga276": 1.83}, "broken_bonds_angstrom": {"O154–Al235": 2.69, "Al174–O211": 3.01}}]}}, {"charge": "−1", "formation_energy_eV": {"HSE06": 6.59, "HISS": 7.34, "r²SCAN": 5.97}, "in_HSE06": {"net_spin_moment_mu_B": 1, "atoms": [{"atom": "Ga276", "bonds_angstrom": {"O219": 1.853, "O256": 1.879}, "bond_angles_degrees": [126.4], "iao_charge": 0.83}, {"atom": "O171", "bonds_angstrom": {"Si179": 1.639, "Al253": 1.718}, "bond_angles_degrees": [141.5], "iao_charge": -0.92, "iao_charge_in_the_clean_stack": -0.88}, {"atom": "Al174", "bonds_angstrom": {"O270": 1.692, "O211": 1.773, "O266": 1.86, "O250": 1.894}, "bond_angles_degrees": [94.3, 103.8, 104.8, 107.7, 121.2, 126.1], "iao_charge": 1.35, "iao_charge_in_the_clean_stack": 1.35}], "new_bonds_angstrom": {"Al206–O249": 2.14, "O219–Ga276": 1.85, "Al231–O256": 2.13, "O256–Ga276": 1.88}, "broken_bonds_angstrom": {"O171–Al174": 2.79}, "largest_move_of_a_host_atom_angstrom": {"within 5 Å": 0.42, "beyond": 0.47}, "hirshfeld_spins": {"Ga276": 0.51, "O219": 0.13, "O256": 0.08}, "hyperfine_couplings_MHz": [{"atom": "Ga276", "isotope": "Ga-69", "isotropic": 5303.3, "principal_values": [5230.1, 5242.3, 5437.4]}, {"atom": "O256", "isotope": "O-17", "isotropic": -100.2, "principal_values": [-127.2, -87.0, -86.4]}, {"atom": "O219", "isotope": "O-17", "isotropic": -70.6, "principal_values": [-119.0, -47.0, -45.8]}, {"atom": "O250", "isotope": "O-17", "isotropic": -69.1, "principal_values": [-86.9, -60.2, -60.1]}], "localised_orbitals": [{"eV": 1.81, "spin": "up", "filling": 1.0, "share_on_the_near_atoms": 0.93, "largest_shares": {"Ga276": 0.49, "O219": 0.13, "O256": 0.09}}, {"eV": 3.95, "spin": "down", "filling": 0.0, "share_on_the_near_atoms": 0.84, "largest_shares": {"Ga276": 0.43, "O219": 0.11, "O256": 0.08, "O250": 0.07}}], "included_correction_for_periodic_images_eV": 0.12, "near_atoms_angstrom": {"Ga276": [0.8, -0.18, 0.76], "O219": [1.65, 0.25, -0.82], "O211": [-1.84, 0.16, -0.73], "O256": [-0.38, 0.91, 1.73], "O250": [-0.61, -2.05, 0.17], "Al232": [0.7, -2.43, -1.08], "Al174": [-2.17, -1.58, -0.79], "Si215": [-1.9, 1.48, -1.62], "Si169": [-2.01, 0.77, 1.98], "O182": [0.49, -1.59, -2.52], "O193": [-0.45, 1.99, -2.32], "O218": [1.25, 2.9, -0.26], "O251": [-2.59, -0.78, 1.81], "Al178": [2.6, 1.83, -0.75], "O263": [2.38, -2.27, -0.42], "Al222": [3.35, -0.84, -0.97], "O260": [-2.13, 2.85, -0.77], "Al253": [-1.09, -3.21, 1.55], "O270": [-2.07, -2.44, -2.24], "O266": [-3.92, -1.72, -0.17], "O171": [-2.56, -3.79, 0.86], "Si179": [-3.24, -5.16, 0.27]}}, "change of HSE06's formation energy in a cell of twice the area, eV": 0.01}, {"charge": "−2", "formation_energy_eV": {"HSE06": 9.63, "HISS": 10.82, "r²SCAN": 8.47}, "in_HSE06": {"net_spin_moment_mu_B": 0, "atoms": [{"atom": "Ga276", "bonds_angstrom": {"O219": 2.034, "O256": 2.184}, "bond_angles_degrees": [115.5], "iao_charge": 0.5}, {"atom": "O171", "bonds_angstrom": {"Si179": 1.627, "Al253": 1.718}, "bond_angles_degrees": [141.8], "iao_charge": -0.92, "iao_charge_in_the_clean_stack": -0.88}, {"atom": "Al174", "bonds_angstrom": {"O270": 1.693, "O211": 1.762, "O250": 1.84, "O266": 1.873}, "bond_angles_degrees": [99.0, 102.5, 105.2, 107.3, 120.4, 123.7], "iao_charge": 1.36, "iao_charge_in_the_clean_stack": 1.35}], "new_bonds_angstrom": {"Al206–O249": 2.1, "O219–Ga276": 2.03, "Al231–O256": 1.95, "O256–Ga276": 2.18}, "broken_bonds_angstrom": {"O171–Al174": 2.88}, "largest_move_of_a_host_atom_angstrom": {"within 5 Å": 0.44, "beyond": 0.52}, "localised_orbitals": [{"eV": 2.24, "spin": "both", "filling": 1.0, "share_on_the_near_atoms": 0.93, "largest_shares": {"Ga276": 0.49, "O219": 0.16}}], "included_correction_for_periodic_images_eV": 0.51, "near_atoms_angstrom": {"Ga276": [1.36, -0.16, 1.05], "O219": [1.78, 0.22, -0.9], "O211": [-1.87, 0.15, -0.73], "O256": [-0.36, 0.91, 1.86], "O250": [-0.66, -2.14, 0.16], "Al232": [0.72, -2.35, -1.01], "Al174": [-2.14, -1.59, -0.79], "Si215": [-1.89, 1.47, -1.61], "Si169": [-1.98, 0.76, 2.01], "O182": [0.47, -1.63, -2.51], "O193": [-0.43, 1.98, -2.32], "O218": [1.27, 2.89, -0.29], "O251": [-2.59, -0.79, 1.85], "Al178": [2.63, 1.81, -0.79], "O263": [2.44, -2.26, -0.43], "Al222": [3.37, -0.81, -1.0], "O260": [-2.12, 2.85, -0.77], "Al253": [-1.1, -3.23, 1.55], "O270": [-2.12, -2.41, -2.27], "O266": [-3.9, -1.75, -0.16], "O171": [-2.58, -3.84, 0.94], "Si179": [-3.24, -5.18, 0.3]}}, "change of HSE06's formation energy in a cell of twice the area, eV": 0.06, "higher_forms_without_the_electronic_search": {"r²SCAN": [{"eV_higher": 0.52, "net_spin_moment_mu_B": 0, "new_bonds_angstrom": {"O219–Al229": 1.75, "Al231–O256": 2.05, "O256–Ga276": 1.9}, "broken_bonds_angstrom": {"N3–Al229": 2.48, "O156–Al189": 2.63, "O171–Al174": 2.82, "Al178–O219": 3.82, "Al222–O267": 3.2}}]}}], "agreement_of_the_functionals": {"formation_energies_of_one_sign": "3 of 3"}, "run_times": ["r²SCAN relaxation in our DFT code (275 atoms): 123 s on 16 vCPUs (AMD EPYC).", "search of the defect's forms with the learned potential PET-MAD, 2 runs (275 atoms): 156 to 317 s each on 16 vCPUs (AMD EPYC).", "r²SCAN single point with a search for lower states in our DFT code (275 atoms): 134 s on 16 vCPUs (AMD EPYC).", "r²SCAN rough single points on the proposed forms in our DFT code, 2 runs (275 atoms): 179 to 189 s each on 16 vCPUs (AMD EPYC 9755, Intel Xeon 6975P-C).", "r²SCAN relaxation in our DFT code, 14 runs (275 atoms): 12 to 27 s each on one H100.", "relaxations with a learned potential, and not DFT, 6 runs (275 atoms): 8 to 16 s each on one shared H100.", "r²SCAN single point with a search for lower states in our DFT code, 3 runs (275 atoms): 14 to 18 s each on one H100.", "HSE06 relaxation in our DFT code (275 atoms): 426 s on 16 vCPUs (AMD EPYC).", "HSE06 single point with a search for lower states in our DFT code (275 atoms): 43 s on one H200.", "HSE06 relaxation in our DFT code, 7 runs (275 to 550 atoms): 18 to 92 s each on one H100.", "HSE06 single point with a search for lower states in our DFT code, 6 runs (275 atoms): 39 to 95 s each on one H100.", "HISS single point with a search for lower states in our DFT code, 4 runs (275 atoms): 75 to 87 s each on one H100.", "TASK single point with a search for lower states in our DFT code, 3 runs (275 atoms): 13 to 19 s each on one H100.", "TASK single point with a search for lower states in our DFT code (275 atoms): 131 s on 16 vCPUs (AMD EPYC).", "HSE06 relaxation in our DFT code (550 atoms): 34 s on one H200."]}